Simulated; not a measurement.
{"capacitor": "A film of tetragonal (P4mm) KNbO₃ (001), 17 cation planes thick, ending in NbO₂, at the polar bulk's lattice, between Ni-ended NiAl(001) electrodes", "model": "It's a periodic stack at 0 K, which starts as one domain with abrupt, coherent interfaces, though the search may move their outermost anions. One slab of the electrode joins the film's top to the next image's bottom, which shorts the capacitor. The cell's area is 15.8 Å², each plane has 1 of the film's cations, and the electrodes are strained onto it. All but three planes at each face of the film move sideways as one, so in its middle the octahedra can't tilt, nor the film polarise in its plane. Each electrode is centred on the fourfold axis of a simple perovskite's cell, and the stack is held to whatever symmetry it has.", "method": "Plane-wave PAW DFT in VASP 6.6.1 at 520 eV, with 6 irreducible k-points, Gaussian smearing of 0.15 eV and no spin. For each face the learned potential PET-MAD proposed structures, from the registries that keep a simple perovskite's fourfold axis, at one orientation of the electrode. The whole stack's atoms and its third cell vector were then relaxed in r²SCAN+rVV10, with PET-MAD proposing the steps. Every other method is a single point on that structure. A barrier is the distance from the Fermi level to the film's band edge, extrapolated to its outermost cations along the straight line of the electrostatic potential at its middle's atoms, whose slope is the field. In a polar (001) fluorite that line is fitted with a tail from each face, which falls to 31% a plane, so its field is the one that the middle would have without the faces' distortions. r²SCAN+rVV10's edges are those of a crystal that repeats the film's middle, on a Γ-centred mesh and without spin–orbit coupling. Each other method's edges are those, moved by its difference from r²SCAN+rVV10 in the bulk. r²SCAN+rVV10, PBEsol, LDA and RPBE, whose gaps are too small, are each self-consistent in the whole stack. The values with HSE06's edges keep r²SCAN+rVV10's potential and Fermi level in the stack. The polarisation is the Berry phase of the crystal that repeats the middle, and the displacement field adds the electrons' response to the film's field, by PBEsol's optical permittivity. A layer's offset is null where it lacks a fifth or more of the bulk's anions. A contact is a pair within 1.2 times the sum of its covalent radii, and isn't a bond where anions lie between two metals.", "known_errors": "These ideal interfaces miss our marks against measured ones, which are rough, oxidised and full of defects. Our 52 barriers with HSE06's edges are a mean of 0.6 eV (28%) off, counting three that we couldn't calculate as wholly wrong, and their changes between electrodes 0.47 eV (94%), with 71% of signs right. In GaN the Fermi level always came out too near the valence band, by up to 1.2 eV. In our own tests, HSE06 in the whole stack differed from its edges alone by a mean of 0.15 eV, and by up to 0.7 (25%). An electrode twice as thick moved two stacks' barriers by up to 0.07 eV (3%), and Quantum ESPRESSO matched VASP's PBEsol barriers to a mean of 0.01 eV (under 1%). The barriers' changes on switching also miss our mark. Eight are a mean of 0.7 eV (130%) from measured ones, which is worse than guessing no change. SrRuO₃'s screening length on BaTiO₃ is 2.1 and 3.4 times two measured ones. An electrode twice as thick moved two stacks' changes by 0.05 eV (14 and 10%). Faces of nearly the same energy can have very different barriers, and the search can miss a lower one. Between HfO₂, Hf₀.₅Zr₀.₅O₂ and ZrO₂ on one electrode, beyond the usual shift between those films, 30% of the barriers differed by over 0.25 eV (14% of their mean), and the worst by 2.5 eV, which can reverse the change on switching. So such a difference may come from the face that was found, and not from the film or electrode.", "numerical_checks": "The relaxation took 16 DFT points, and left a largest force of 0.009 eV/Å. A single point with spin ended with no moment over 0.05 µB. A finer k-mesh moves PBEsol's barriers by up to 0.109 eV (7.0% of its gap), and the voltage across the film from -0.332 to -0.313 V (by 6%).", "doubts": ["Some of these results are doubtful; see the notes after them."], "the_film's_bulk": {"lattice": "stress-free", "atoms_in_its_cell": 5, "that_cell's_r²SCAN+rVV10_edges_A": [3.97, 3.97, 4.063], "angles_deg": [90.0, 90.0, 90.0], "gaps_eV": {"r²SCAN+rVV10": 1.98, "PBEsol": 1.55, "LDA": 1.53, "RPBE": 1.64, "TASK": 2.44, "HSE06": 2.91}, "the_polar_phase's_r²SCAN+rVV10_polarisation_across_the_film_uC_per_cm2": 37.8, "its_PBEsol_optical_permittivity": 5.02}, "the_electrodes": {"crystal": "CsCl-type NiAl", "face": "Ni-ended NiAl(001)", "r²SCAN+rVV10_bulk_a_b_c_A": [2.857, 2.857, 2.857], "principal_strains_to_fit_the_film_percent": [-1.7, -1.7], "atomic_planes": 7, "atoms_in_its_first_plane": {"Ni": 2}}, "on_switching": {"about": "The downward state is the upward one inverted. Each electrode keeps one registry in both polarities, but its bonding can change. The effective screening length is ε₀ times the barrier's change over the displacement field's, and is negative where that bonding outweighs the imperfect screening.", "either_electrode": {"electron_barrier_with_the_polarisation_pointing_away_less_towards_it_eV": {"the_methods_agree_in_sign": "yes", "PBEsol_on_a_finer_k-mesh": 0.31}}}, "polarised_upwards": {"outcome": "It stays polar, with 81% of the bulk's polarisation across its middle.", "between_the_outermost_cation_planes_A": 32.18, "barriers_at_the_bottom_and_top_eV": {"r²SCAN+rVV10": {"for_electrons": [-0.05, -0.44], "for_holes": [2.03, 2.41]}, "PBEsol": {"for_electrons": [-0.11, -0.45], "for_holes": [1.66, 1.99]}, "LDA": {"for_electrons": [-0.12, -0.45], "for_holes": [1.64, 1.97]}, "RPBE": {"for_electrons": [-0.1, -0.44], "for_holes": [1.74, 2.08]}, "PBEsol_on_a_finer_k-mesh": {"for_electrons": [-0.02, -0.34], "for_holes": [1.57, 1.88]}}, "r²SCAN+rVV10_in_the_middle": {"upward_polarisation_of_its_structure_at_no_field_uC_per_cm2": 30.4, "upward_displacement_field_uC_per_cm2": 29.9, "strain_across_the_film_percent": -0.7}, "r²SCAN+rVV10_cation_planes_from_the_bottom": {"height_A": [0.0, 2.0, 4.05, 6.02, 8.1, 10.06, 12.14, 14.09, 16.17, 18.13, 20.2, 22.16, 24.22, 26.18, 28.22, 30.17, 32.18], "cations'_offset_above_their_layer's_anions_A": [0.09, 0.1, 0.14, 0.09, 0.13, 0.08, 0.13, 0.08, 0.13, 0.08, 0.12, 0.07, 0.11, 0.06, 0.07, 0.02, 0.04], "that_offset_in_the_bulk_A": [0.16, 0.11, 0.16, 0.11, 0.16, 0.11, 0.16, 0.11, 0.16, 0.11, 0.16, 0.11, 0.16, 0.11, 0.16, 0.11, 0.16], "states_at_the_Fermi_level_per_eV_and_cation": [0.42, 0.0063, 0.051, 0.00076, 0.015, 0.00039, 0.03, 0.00083, 0.079, 0.0018, 0.17, 0.0032, 0.31, 0.0047, 0.43, 0.0085, 0.57], "cations'_mean_Bader_charge_e": [2.57, 0.83, 2.85, 0.83, 2.86, 0.83, 2.86, 0.83, 2.85, 0.83, 2.85, 0.83, 2.85, 0.83, 2.83, 0.83, 2.42]}, "r²SCAN+rVV10_interfaces": {"bottom": {"outermost_cations_to_the_electrode's_first_plane_A": 2.01, "that_plane's_buckling_A": 0.0, "outermost_non-metals'_heights_beyond_those_cations_A": {"O": [0.09, 0.09]}, "contacts_from_the_film_to_the_electrode": [{"pair": "O–Ni", "per_nm2": 12.7, "shortest_and_mean_A": [1.92, 1.92]}, {"pair": "Nb–Ni", "per_nm2": 25.4, "shortest_and_mean_A": [2.82, 2.82]}, {"pair": "Nb–Al", "per_nm2": 6.3, "shortest_and_mean_A": [3.37, 3.37]}], "Bader_charge_of_the_electrode's_nearer_half_e_per_nm2": 0.95, "outermost_non-metals'_mean_Bader_charges_e": {"O": -1.2}, "search": "Of 4 structures relaxed on PET-MAD, no other was distinct and low enough to try in DFT."}, "top": {"outermost_cations_to_the_electrode's_first_plane_A": 1.87, "that_plane's_buckling_A": 0.0, "outermost_non-metals'_heights_beyond_those_cations_A": {"O": [-0.04, -0.04]}, "contacts_from_the_film_to_the_electrode": [{"pair": "O–Ni", "per_nm2": 12.7, "shortest_and_mean_A": [1.91, 1.91]}, {"pair": "Nb–Ni", "per_nm2": 25.4, "shortest_and_mean_A": [2.73, 2.73]}, {"pair": "Nb–Al", "per_nm2": 6.3, "shortest_and_mean_A": [3.23, 3.23]}], "Bader_charge_of_the_electrode's_nearer_half_e_per_nm2": 0.71, "outermost_non-metals'_mean_Bader_charges_e": {"O": -1.19}, "search": "Of 4 structures relaxed on PET-MAD, no other was distinct and low enough to try in DFT."}}, "r²SCAN+rVV10_structure": {"formula": "Nb9O26K8Ni8Al6", "cell_A": [[3.97, 0.0, 0.0], [0.0, 3.97, 0.0], [0.0, 0.0, 44.657]], "atoms_x_y_z_A": "Ni 0.00 1.98 -4.82; Ni 1.98 0.00 -4.82; Al 1.98 1.98 -3.37; Al 0.00 0.00 -3.37; Ni 0.00 1.98 -2.01; Ni 1.98 0.00 -2.01; O 1.98 0.00 -0.09; O 0.00 1.98 -0.09; Nb 1.98 1.98 0.00; O 1.98 1.98 1.89; K 0.00 0.00 2.00; O 1.98 0.00 3.92; O 0.00 1.98 3.92; Nb 1.98 1.98 4.05; O 1.98 1.98 5.93; K 0.00 0.00 6.02; O 1.98 0.00 7.96; O 0.00 1.98 7.96; Nb 1.98 1.98 8.10; O 1.98 1.98 9.97; K 0.00 0.00 10.06; O 1.98 0.00 12.00; O 0.00 1.98 12.00; Nb 1.98 1.98 12.14; O 1.98 1.98 14.01; K 0.00 0.00 14.09; O 1.98 0.00 16.04; O 0.00 1.98 16.04; Nb 1.98 1.98 16.17; O 1.98 1.98 18.05; K 0.00 0.00 18.13; O 1.98 0.00 20.08; O 0.00 1.98 20.08; Nb 1.98 1.98 20.20; O 1.98 1.98 22.09; K 0.00 0.00 22.16; O 1.98 0.00 24.11; O 0.00 1.98 24.11; Nb 1.98 1.98 24.22; O 1.98 1.98 26.12; K 0.00 0.00 26.18; O 1.98 0.00 28.15; O 0.00 1.98 28.15; Nb 1.98 1.98 28.22; O 1.98 1.98 30.15; K 0.00 0.00 30.17; O 1.98 0.00 32.15; O 0.00 1.98 32.15; Nb 1.98 1.98 32.18; Ni 0.00 1.98 34.05; Ni 1.98 0.00 34.05; Al 1.98 1.98 35.41; Al 0.00 0.00 35.42; Ni 0.00 1.98 36.87; Ni 1.98 0.00 36.87; Al 1.98 1.98 38.35; Al 0.00 0.00 38.35"}}, "notes_on_the_results": {"doubts": ["In this stack, a finer k-mesh moves PBEsol's barriers by up to 0.109 eV (7.0% of its gap), and the voltage across the film from -0.332 to -0.313 V (by 6%).", "In this stack, in r²SCAN+rVV10 a band edge at a face is past the Fermi level, so carriers have spilled into the film and fill its middle. "]}, "run_times": ["r²SCAN+rVV10 relaxation of the film's bulk crystal in VASP (5 atoms): 540 s on 32 vCPUs (AMD EPYC).", "r²SCAN+rVV10, PBEsol, LDA, RPBE, TASK band edges of the film's bulk crystal in VASP (5 atoms): 44 s on 32 vCPUs (AMD EPYC).", "HSE06 band edges of the film's bulk crystal in VASP (5 atoms): 736 s on 32 vCPUs (AMD EPYC).", "r²SCAN+rVV10 Berry phases and PBEsol optical permittivity of the film's bulk crystal in VASP (5 atoms): 486 s on 32 vCPUs (AMD EPYC).", "r²SCAN+rVV10 relaxation of an electrode's bulk crystal in VASP (2 atoms): 205 s on 16 vCPUs (AMD EPYC).", "search for an interface's structure with the learned potential PET-MAD, 2 runs (32 atoms): 26 to 30 s each on 8 vCPUs (AMD EPYC).", "first relaxation of a capacitor with the learned potential PET-MAD (57 atoms): 16 s on 8 vCPUs (AMD EPYC).", "r²SCAN+rVV10 relaxation of a capacitor in VASP, with steps from PET-MAD, 2 runs (57 atoms): 1,463 to 2,488 s each on 32 vCPUs (AMD EPYC).", "r²SCAN+rVV10 single point of a capacitor in VASP, with Bader charges by critic2, 2 runs (57 atoms): 373 to 531 s each on 32 vCPUs (AMD EPYC).", "PBEsol, LDA, RPBE single points of a capacitor in VASP (57 atoms): 476 s on 32 vCPUs (AMD EPYC).", "PBEsol single point of a capacitor in VASP (57 atoms): 189 s on 32 vCPUs (AMD EPYC).", "r²SCAN+rVV10 single point of a capacitor with spin in VASP (57 atoms): 1,065 s on 32 vCPUs (AMD EPYC).", "single points of a capacitor in VASP, with no result: 453 s on 32 vCPUs (AMD EPYC).", "r²SCAN+rVV10 band edges and Berry phase of a crystal that repeats the film's middle in VASP (5 atoms): 97 s on 32 vCPUs (AMD EPYC)."]}